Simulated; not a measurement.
{"formula": "YMn2O5", "space_group": "Pbam", "property": "vacancy", "of": {"defect": "Mn vacancy", "site": ["Mn", "4h", 0.0873, 0.6507, 0.5], "charge": 0}, "method": {"name": "r²SCAN+U (U = 1.7 eV on Mn) supercell, relaxed in a fixed cell", "program": "dft", "known_error": ""}, "notes": ["It is in an antiferromagnetic supercell of 128 atoms that repeats every 9.2 Å.", "With a U, the energy of elemental Mn has a shift that is fitted to measured formation enthalpies.", "In the compound the chemical potential of Mn is at most its element's, and wherever it is lower, the vacancy costs less by as much.", "Only the neutral defect was calculated, though in a crystal with a gap a charged one may cost less.", "An element's sites are numbered in the order in which the structure lists them.", "The remaining notes are on the crystal's structure and ground state.", "In our tests on oxides, the gap in r²SCAN with a U missed measured ones by 0.5 eV on average, and was about as often too wide as too narrow.", "r²SCAN+U can choose the wrong magnetic order, or give one to a crystal that really has none."], "values": {"formation_energy_with_its_atom_put_in_its_element_eV": 8.26, "element_as": "Mn's fitted energy", "change_of_net_moment_muB": 3.0}, "structure": {"cell": {"a": 7.266, "b": 8.49, "c": 5.686}, "sites": [["Y", "4g", 0.1379, 0.3288, 0], ["Mn", "4e", 0, 0, 0.2548], ["Mn", "4h", 0.0873, 0.6507, 0.5], ["O", "4f", 0, 0.5, 0.2713], ["O", "4g", 0.1624, 0.056, 0], ["O", "4h", 0.1512, 0.0675, 0.5], ["O", "8i", 0.1053, 0.794, 0.2428]], "relaxed_in": "r²SCAN+U (U = 1.7 eV on Mn)", "starting_structure": "a calculated one from the Materials Project"}, "ground_state": {"method": "r²SCAN+U", "program": "dft", "energy_above_hull_meV_per_atom": 0, "magnetic_order": "antiferromagnetic"}, "notes_on_the_results": {"notes": ["Of the sites that DFT relaxed, the cheapest is Mn2.", "Relaxing moves the nearest atoms: 5 O by 0.14 Å outwards.", "The crystal's gap in r²SCAN+U is 1.77 eV, and the vacancy leaves 3.0 empty states in it, about 0.7 eV above the valence band (from 0.4 to 1.0 eV in this cell).", "If Mn's charge in the crystal is +3, as was assumed, its vacancy leaves three holes. A U can hold them on single atoms, so relaxations were started with them on chosen atoms, and with none chosen. In the lowest, they go partly to 1 Mn at 2.9 Å, 1 Mn at 4.9 Å and 1 Mn at 6.4 Å from the empty site. The moment within those atoms' spheres is 2.6 μB, against 3.3 in the crystal. Of the three starts, one ended in that state. The start on 1 Mn at 2.9 Å and 2 Mn at 4.0 Å ended with them on 1 Mn at 2.9 Å and 2 Mn at 4.0 Å, 0.15 eV higher, and with a net moment of 1.0 μB in the cell against the lowest's 3.0. The start on 2 Mn at 4.0 Å and 1 Mn at 4.9 Å ended with them on 1 Mn at 2.9 Å and 2 Mn at 4.0 Å, 0.15 eV higher, and with a net moment of 1.0 μB in the cell against the lowest's 3.0. No start put a lone hole on a single anion. Other placements may be lower.", "A learned potential (PET-OMat) gave DFT its first guesses, and found no other low minimum by pushing the atoms around this vacancy. Four further starting structures for DFT, on one of the sites, had a new bond between two of the vacancy's anions, or one anion moved into the empty site. Those gave no clearly lower form. Also relaxed: another Mn2, 0.13 eV higher (its largest move is Y's 0.18 Å); Mn1 from its first guess, 0.19 eV higher (its largest move is O's 0.36 Å); Mn1 from a pushed guess, 0.71 eV higher (its largest move is O's 1.04 Å, its shortest new contact is O–O at 1.44 Å and its highest filled level lies about 0.3 eV above the valence band); Mn2 from a starting structure with bonded anions, 0.99 eV higher; Mn2 from a starting structure with an anion in the empty site, 1.15 eV higher; Mn2 from a starting structure with an anion in the empty site, 1.57 eV higher; Mn2 from a starting structure with bonded anions, 1.65 eV higher."]}, "run_times": {"this_property": ["The learned potential PET-OMat, relaxations of a supercell with a vacancy (127 atoms, 3 defect positions): 3.5 min on 16 vCPUs (AMD EPYC).", "r²SCAN+U relaxation in a fixed cell, 25 runs (4 k-points, spin-polarised): from 62 s (128 atoms, 6 steps) to 14 min (127 atoms, 23 steps) on 16 vCPUs, summing to 2.3 h.", "r²SCAN+U single point, 4 runs (spin-polarised): from 25 s (64 atoms, 8 k-points) to 2.2 min (127 atoms, 16 k-points) on 16 vCPUs, summing to 5.2 min.", "Together these used 39 vCPU-hours.", "Its runs, timed or not, include those on the perfect crystal, but not any shared ones behind its element's energy."]}}